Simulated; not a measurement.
{"material": "amorphous Al₀.₆Mg₀.₄O₁.₃ on GaN", "family": "amorphous insulators on GaN and silicon carbide", "design": {"channel": "GaN", "host": "Al", "guest": "Mg", "share": 0.4, "nitrogen": 0}, "what": "one cell of amorphous Al₀.₆Mg₀.₄O₁.₃", "formula": "Al34Mg23O74", "method": "Quenched from the melt with the learned potential PET-MAD, which also gave the vibrations, and relaxed with its cell in r²SCAN (our DFT code). The gap with vibrations is from one snapshot, so its difference from the gap at rest is noisy. A gap is at Γ. It passes over one filled level for every 20 anions, and up to as many empty ones that are spread over fewer than ten atoms. The optical permittivity is from r²SCAN in VASP.", "check_against_measurements": {"summary": "Barriers for holes were compared with 18 photoemission values from three groups, mostly of simple oxides on GaN. A change of insulator within one group's values was 0.63 eV off, against 1.03 eV for predicting no change, but among the metal oxides alone it was hardly better than predicting no change. Barriers for electrons failed the same check (1.6 eV off, no better than no change), and oxynitrides, the interface's own dipole and the other properties are unchecked.", "properties": {"barrier for holes": {"bar": "missed, with an error in a change of 0.63 eV, where 0.5 was allowed and predicting no change gives 1.03", "least_change_taken_as_resolved": "0.65 eV"}}, "failed": {"barrier for electrons": "an error in a change of 1.63 eV, against a bar of 0.50 and 1.60 for predicting no change"}}, "known_limit": "Against 12 measured cases on GaN and SiC, ten of this method's conduction edges were within about 0.8 eV, as often high as low. MgO's was about 3 eV too low, and that of an oxide of Al and Ti 1.5 eV too high. So a change in the barrier for electrons between insulators was no better than predicting none.", "caveats": ["By our own rule, a cell is partly crystallised if its cations' strongest Bragg peak is over half a perfect crystal's. Glassy ones have 0.15 to 0.4 of it, and some lie between.", "The hybrid's gaps of these glasses can miss those of real films by about 2 eV either way. Silica's is 9.9 eV against a measured 8.9 (Afanas'ev and Stesmans, 2000), and MgO's barriers on GaN are 2.3 eV for holes and 0.1 for electrons, against a measured 1.2 and 2.8 (Supardan and colleagues, 2019)."], "quench_ps": 15.0, "partly_crystallised": false, "density_g_cm3": 2.924, "optical_permittivity_zz": 2.711, "gap_ev": {"r2scan": 4.192, "hse06": 5.218, "dielectric_dependent_pbe0": 7.123, "dielectric_dependent_pbe0_with_vibrations": 6.812}, "cations": {"Al": {"anions_around": 4.265, "median_bond_angstrom": 1.781}, "Mg": {"anions_around": 4.652, "median_bond_angstrom": 2.03}}, "largest_force_left_ev_angstrom": 0.026, "structure_from_learned_potential": {"lattice_angstrom": [[11.48, 0.0, 0.0], [0.0, 11.48, 0.0], [0.0, 0.0, 11.48]], "sites_fractional": [["O", 0.8769, 0.9819, 0.0335], ["Mg", 0.9415, 0.8815, 0.4684], ["O", 0.8166, 0.2952, 0.8792], ["O", 0.2137, 0.5607, 0.8187], ["Mg", 0.1933, 0.2514, 0.991], ["O", 0.4085, 0.1269, 0.7306], ["Al", 0.1714, 0.5194, 0.5123], ["O", 0.1694, 0.229, 0.1623], ["Al", 0.1736, 0.9633, 0.0324], ["O", 0.21, 0.2394, 0.5911], ["O", 0.0873, 0.7221, 0.7005], ["Mg", 0.8321, 0.5656, 0.8369], ["O", 0.5119, 0.7297, 0.8727], ["O", 0.5544, 0.2287, 0.2634], ["Al", 0.7479, 0.6488, 0.4169], ["Mg", 0.9194, 0.7574, 0.7072], ["O", 0.755, 0.0482, 0.2443], ["O", 0.9492, 0.1846, 0.2486], ["O", 0.8315, 0.5104, 0.0765], ["Al", 0.9622, 0.3251, 0.8664], ["O", 0.4404, 0.207, 0.969], ["Al", 0.6347, 0.9607, 0.2634], ["O", 0.1685, 0.1098, 0.3885], ["Mg", 0.7696, 0.1447, 0.8067], ["O", 0.9312, 0.0561, 0.7888], ["O", 0.3365, 0.6689, 0.0216], ["Mg", 0.7092, 0.0246, 0.0382], ["Mg", 0.6499, 0.4396, 0.4065], ["Al", 0.0772, 0.095, 0.8079], ["O", 0.0021, 0.4346, 0.2156], ["O", 0.1167, 0.8567, 0.4747], ["Al", 0.9444, 0.1863, 0.4059], ["O", 0.7851, 0.773, 0.4899], ["Al", 0.0242, 0.7256, 0.003], ["Al", 0.4963, 0.308, 0.5347], ["Mg", 0.353, 0.5332, 0.7146], ["O", 0.8024, 0.247, 0.4178], ["O", 0.6753, 0.7909, 0.7318], ["Al", 0.06, 0.3085, 0.6194], ["Al", 0.2426, 0.555, 0.9681], ["O", 0.6406, 0.3472, 0.5786], ["Mg", 0.1142, 0.8466, 0.2997], ["Al", 0.2018, 0.2625, 0.4307], ["Al", 0.4825, 0.0031, 0.5117], ["O", 0.6044, 0.4109, 0.0133], ["Mg", 0.9192, 0.0201, 0.1932], ["O", 0.9399, 0.8767, 0.2972], ["O", 0.1024, 0.8476, 0.9632], ["O", 0.5183, 0.9984, 0.359], ["Al", 0.6069, 0.8821, 0.8548], ["O", 0.6684, 0.5505, 0.8142], ["O", 0.3879, 0.5784, 0.2677], ["O", 0.7936, 0.5137, 0.4714], ["O", 0.2692, 0.2916, 0.838], ["Al", 0.7149, 0.8572, 0.5974], ["O", 0.9044, 0.3605, 0.6138], ["Al", 0.3794, 0.8091, 0.9113], ["Mg", 0.3672, 0.4143, 0.3059], ["Al", 0.8433, 0.8435, 0.9814], ["Mg", 0.1392, 0.8468, 0.7987], ["Al", 0.449, 0.149, 0.3356], ["Al", 0.8385, 0.7811, 0.2325], ["Al", 0.3194, 0.686, 0.1845], ["O", 0.9627, 0.0632, 0.503], ["O", 0.0465, 0.2873, 0.4611], ["Mg", 0.2245, 0.7715, 0.5862], ["Al", 0.6805, 0.4895, 0.1146], ["O", 0.1391, 0.9835, 0.1817], ["O", 0.4155, 0.8036, 0.2161], ["O", 0.0343, 0.5639, 0.456], ["O", 0.0473, 0.2455, 0.7648], ["Mg", 0.551, 0.6957, 0.2474], ["Al", 0.0299, 0.2838, 0.1668], ["O", 0.9121, 0.591, 0.6818], ["O", 0.3447, 0.9448, 0.5551], ["O", 0.602, 0.6199, 0.3936], ["Mg", 0.5249, 0.5782, 0.9667], ["Al", 0.6789, 0.2966, 0.9504], ["Al", 0.5874, 0.6639, 0.7514], ["Mg", 0.9911, 0.4789, 0.0334], ["O", 0.6965, 0.8482, 0.9721], ["O", 0.6026, 0.6151, 0.1131], ["O", 0.4634, 0.9449, 0.8588], ["O", 0.9824, 0.4786, 0.8577], ["Mg", 0.7266, 0.2197, 0.2523], ["O", 0.6035, 0.2561, 0.8205], ["O", 0.8626, 0.9006, 0.6334], ["Al", 0.5117, 0.1228, 0.8467], ["O", 0.9078, 0.7578, 0.0975], ["Al", 0.9209, 0.5069, 0.5528], ["O", 0.4116, 0.3606, 0.6516], ["O", 0.6509, 0.0393, 0.8622], ["Mg", 0.1107, 0.5487, 0.2971], ["O", 0.5039, 0.5971, 0.6461], ["O", 0.2856, 0.6114, 0.5532], ["O", 0.4819, 0.4173, 0.4301], ["Mg", 0.176, 0.0116, 0.5288], ["O", 0.4713, 0.1618, 0.4946], ["Al", 0.3851, 0.3498, 0.9254], ["O", 0.2836, 0.4157, 0.0259], ["O", 0.7281, 0.4179, 0.2486], ["Al", 0.414, 0.9392, 0.1488], ["O", 0.1747, 0.6985, 0.2388], ["O", 0.8437, 0.6382, 0.2907], ["Al", 0.0734, 0.567, 0.7497], ["Mg", 0.5229, 0.1701, 0.1104], ["O", 0.6033, 0.9495, 0.5784], ["O", 0.1466, 0.0871, 0.9447], ["O", 0.1108, 0.4565, 0.6398], ["O", 0.2139, 0.4293, 0.3957], ["O", 0.3203, 0.9093, 0.0278], ["O", 0.6892, 0.1948, 0.0622], ["O", 0.7827, 0.1499, 0.6412], ["O", 0.1025, 0.6001, 0.026], ["Al", 0.7774, 0.2803, 0.5654], ["Al", 0.3195, 0.2478, 0.7025], ["O", 0.4426, 0.4726, 0.8555], ["Al", 0.8939, 0.0488, 0.6399], ["Al", 0.8601, 0.4973, 0.2324], ["O", 0.0216, 0.3101, 0.0116], ["Al", 0.2167, 0.1097, 0.2444], ["O", 0.2979, 0.8108, 0.7808], ["O", 0.1562, 0.0023, 0.713], ["O", 0.327, 0.249, 0.3383], ["Mg", 0.5727, 0.4152, 0.7401], ["O", 0.3628, 0.0719, 0.2115], ["O", 0.5571, 0.9915, 0.1258], ["Mg", 0.3445, 0.9691, 0.7268], ["O", 0.9125, 0.736, 0.8826], ["Mg", 0.4529, 0.5846, 0.4784], ["O", 0.6899, 0.8164, 0.2571]]}, "structure_after_r2scan": {"lattice_angstrom": [[11.446, 0.239, 0.17], [0.239, 11.273, 0.11], [0.17, 0.11, 11.717]], "sites_fractional": [["O", 0.8686, 0.9714, 0.0506], ["Mg", 0.9436, 0.8767, 0.469], ["O", 0.8158, 0.3132, 0.864], ["O", 0.2063, 0.5648, 0.8219], ["Mg", 0.1953, 0.2521, 0.9904], ["O", 0.4095, 0.1238, 0.7265], ["Al", 0.1704, 0.5297, 0.5123], ["O", 0.1714, 0.2348, 0.1578], ["Al", 0.1864, 0.9684, 0.0375], ["O", 0.21, 0.2372, 0.5906], ["O", 0.0859, 0.7239, 0.6939], ["Mg", 0.8271, 0.4762, 0.7661], ["O", 0.5206, 0.7219, 0.8747], ["O", 0.5534, 0.2314, 0.2572], ["Al", 0.7402, 0.6638, 0.4115], ["Mg", 0.9118, 0.7595, 0.7259], ["O", 0.752, 0.0553, 0.2655], ["O", 0.952, 0.1868, 0.2518], ["O", 0.8215, 0.4967, 0.0869], ["Al", 0.9671, 0.3202, 0.8736], ["O", 0.4416, 0.1977, 0.9645], ["Al", 0.6381, 0.9619, 0.2658], ["O", 0.1457, 0.1274, 0.3835], ["Mg", 0.7662, 0.1474, 0.8098], ["O", 0.9297, 0.0518, 0.7957], ["O", 0.3379, 0.6634, 0.0182], ["Mg", 0.7035, 0.0133, 0.0209], ["Mg", 0.6473, 0.4532, 0.4181], ["Al", 0.0763, 0.0879, 0.8115], ["O", 0.9993, 0.4347, 0.2218], ["O", 0.1201, 0.8623, 0.4664], ["Al", 0.9687, 0.1846, 0.4084], ["O", 0.7833, 0.7847, 0.4828], ["Al", 0.0441, 0.7297, 0.0198], ["Al", 0.4956, 0.3078, 0.533], ["Mg", 0.3471, 0.5481, 0.7192], ["O", 0.8193, 0.2466, 0.4265], ["O", 0.6815, 0.7792, 0.7277], ["Al", 0.0591, 0.314, 0.6252], ["Al", 0.2429, 0.5499, 0.9662], ["O", 0.6395, 0.3466, 0.5717], ["Mg", 0.1196, 0.8519, 0.2968], ["Al", 0.1985, 0.2731, 0.4343], ["Al", 0.4788, 0.0039, 0.5116], ["O", 0.5946, 0.4051, 0.0229], ["Mg", 0.9084, 0.0263, 0.199], ["O", 0.9431, 0.8752, 0.2961], ["O", 0.1306, 0.8435, 0.9812], ["O", 0.518, 0.9944, 0.3613], ["Al", 0.6133, 0.8714, 0.8477], ["O", 0.6705, 0.5244, 0.7945], ["O", 0.3875, 0.5736, 0.2562], ["O", 0.7863, 0.5278, 0.4785], ["O", 0.2688, 0.2914, 0.8352], ["Al", 0.7152, 0.8589, 0.5985], ["O", 0.8953, 0.375, 0.6242], ["Al", 0.3849, 0.8102, 0.9101], ["Mg", 0.3713, 0.414, 0.3093], ["Al", 0.8522, 0.8364, 0.9856], ["Mg", 0.1341, 0.8299, 0.8111], ["Al", 0.4501, 0.148, 0.3312], ["Al", 0.8463, 0.7802, 0.2323], ["Al", 0.3176, 0.6848, 0.1772], ["O", 0.9763, 0.0643, 0.5171], ["O", 0.0427, 0.3024, 0.4725], ["Mg", 0.2163, 0.7802, 0.5842], ["Al", 0.6716, 0.4813, 0.1217], ["O", 0.1514, 0.989, 0.1845], ["O", 0.4088, 0.8033, 0.2128], ["O", 0.0338, 0.5781, 0.4555], ["O", 0.0469, 0.2421, 0.7656], ["Mg", 0.5438, 0.6936, 0.2477], ["Al", 0.0285, 0.288, 0.1663], ["O", 0.9111, 0.5976, 0.6769], ["O", 0.339, 0.9498, 0.5537], ["O", 0.5939, 0.6315, 0.398], ["Mg", 0.509, 0.5741, 0.9784], ["Al", 0.6744, 0.3057, 0.9378], ["Al", 0.5923, 0.6525, 0.752], ["Mg", 0.9737, 0.4908, 0.0197], ["O", 0.7073, 0.8394, 0.9596], ["O", 0.5945, 0.6127, 0.1149], ["O", 0.468, 0.9396, 0.8497], ["O", 0.9814, 0.4748, 0.8491], ["Mg", 0.7268, 0.2244, 0.2848], ["O", 0.601, 0.2576, 0.8154], ["O", 0.8604, 0.8995, 0.6348], ["Al", 0.5111, 0.1144, 0.8404], ["O", 0.9123, 0.7433, 0.0994], ["Al", 0.919, 0.522, 0.5461], ["O", 0.409, 0.361, 0.6496], ["O", 0.6529, 0.0301, 0.8493], ["Mg", 0.1039, 0.551, 0.2951], ["O", 0.501, 0.5986, 0.6504], ["O", 0.2838, 0.6175, 0.553], ["O", 0.4796, 0.4229, 0.4327], ["Mg", 0.1655, 0.0195, 0.5283], ["O", 0.4722, 0.1642, 0.4881], ["Al", 0.3852, 0.3433, 0.9182], ["O", 0.2864, 0.4082, 0.0215], ["O", 0.72, 0.417, 0.2616], ["Al", 0.4198, 0.9421, 0.1479], ["O", 0.1696, 0.7003, 0.2277], ["O", 0.8434, 0.6351, 0.2929], ["Al", 0.0703, 0.5697, 0.7485], ["Mg", 0.5363, 0.1804, 0.1026], ["O", 0.5949, 0.9483, 0.5854], ["O", 0.1444, 0.0883, 0.9452], ["O", 0.1128, 0.4608, 0.6386], ["O", 0.2143, 0.4361, 0.3988], ["O", 0.3366, 0.9179, 0.0257], ["O", 0.6943, 0.1847, 0.0292], ["O", 0.7874, 0.1537, 0.6477], ["O", 0.1037, 0.5882, 0.0308], ["Al", 0.7824, 0.2824, 0.5666], ["Al", 0.3167, 0.2479, 0.7001], ["O", 0.4385, 0.4737, 0.8546], ["Al", 0.8986, 0.046, 0.6481], ["Al", 0.8537, 0.4927, 0.2345], ["O", 0.0156, 0.3125, 0.0145], ["Al", 0.2179, 0.1183, 0.2466], ["O", 0.2999, 0.8049, 0.7878], ["O", 0.1542, 0.9933, 0.7168], ["O", 0.3216, 0.2463, 0.34], ["Mg", 0.5598, 0.4127, 0.7299], ["O", 0.3652, 0.0725, 0.2167], ["O", 0.5649, 0.9914, 0.1294], ["Mg", 0.342, 0.9644, 0.724], ["O", 0.9534, 0.7633, 0.8887], ["Mg", 0.4499, 0.5907, 0.4892], ["O", 0.6946, 0.8135, 0.2576]]}, "run_times": ["r²SCAN and HSE06 on the channel's crystal in our DFT code (4 atoms): 11 s on 16 vCPUs (Intel Xeon).", "melt, quench and vibrations of the glass with PET-MAD, 6 runs (131 atoms): 1,795 to 3,274 s each on 4 vCPUs (AMD EPYC, Intel Xeon).", "r²SCAN relaxation of the glass in our DFT code, 6 runs (131 atoms): 74 to 202 s each on 16 vCPUs (AMD EPYC, Intel Xeon).", "levels of the glass in our DFT code, once with HSE06 and twice with dielectric-dependent PBE0, 6 runs (131 atoms): 227 to 406 s each on 16 vCPUs (AMD EPYC).", "melt and quench of the insulator on the channel with PET-MAD, 10 runs (308 atoms): 915 to 2,084 s each on 16 vCPUs (AMD EPYC, Intel Xeon).", "r²SCAN relaxation of the stack in our DFT code, 10 runs (398 atoms): 268 to 1,074 s each on 16 vCPUs (AMD EPYC, Intel Xeon)."]}